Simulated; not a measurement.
{"step": "Al(CH3)2Cl* → Al(CH3)2* + Cl*", "covered_by": "Ti*, 25 in the cell, or 17.9 a nm²", "face": "Al₃Ti(110)", "about": "Part of a network of reactions for the thermal atomic layer deposition of Al3Ti on itself. The slab was cut from the crystal at rev-vdW-DF2's lattice (a = 3.833, c = 8.610 Å), and is 8.1 Å thick, with its lowest 57% of atoms held and Al outermost. In rev-vdW-DF2 it had the lowest surface energy of 23 endings of 9 low-index faces that aren't polar, each in its smallest cell, at chemical potentials midway between those of the film's equilibria with its two neighbouring solids. In rev-vdW-DF2's tests of this slab with Cl, CO and an adatom, a finer k-mesh than the energies' moved an energy of adsorption by up to 0.03 eV (1.9%), a wider cell (where the site was the same) by 0.007 eV (0.5%), and more held layers by 0.07 eV (4.5%), where the percentages are of those energies' mean size.", "method": "Plane-wave PAW DFT in our DFT code. rev-vdW-DF2 made the structures and vibrations, from starts that learned potentials proposed, and r²SCAN+rVV10, optB88-vdW and RPBE are single points on those structures. optB88-vdW is close kin to rev-vdW-DF2, so their agreement shows little. RPBE has no dispersion, so it binds large fragments too weakly, to the slab and to each other. A star marks what is adsorbed. Energies are electronic, with no zero-point energy unless they say so. PET-MAD ran with D3 dispersion. The slab is Al66Ti18, with its lowest 48 atoms held, in a cell of 1.40 nm² by 27.5 Å, with a dipole correction. Its k-mesh is 2×2 shifted for structures and 3×3 shifted for energies, which are extrapolated from a Gaussian smearing of 0.2 eV. Each energy had a search for lower electronic states. rev-vdW-DF2's also tested for a magnet, and the other methods have spin only where it found one. But r²SCAN+rVV10, which favours magnets, was tried with spin on this layer in any case. In a bond or a structure the slab's atoms are marked (s) and the layer's (l), and z is from the slab's highest atom under the layer alone. Atoms count as bonded within 1.22 times the sum of their covalent radii plus 0.1 Å, and hollows of different stacking aren't told apart. Wavenumbers are with the slab held still, so by the reduced mass the stretch of a bond to one of its atoms is too low, by up to about half where that atom is much the lighter. The layer is held still too, so the stretch of a heavy atom's bond to one of its light atoms can be several times too low. The layer serves as the surface. Its atoms stay near their places in the lowest arrangement found in which all touch the slab, and none of the slab's moves by over about 1.8 Å. Each energy is taken against that layer alone. Whatever the equation names is added to the whole layer. Whether such a layer would form, or last at a process's temperature, isn't tested here. Each reactant and product is at its lowest found, in a cell of its own with the whole layer.", "the_layer_alone_in_rev-vdW-DF2": {"copies_by_their_bonds": {"Ti to 1 Al": 11, "Ti to 4 Al and 1 Ti": 6, "Ti to 5 Al": 6, "Ti to 2 Al": 2}, "contacts_of_bonding_length_between_copies": {"Ti–Ti": 77}, "it_rebuilds_the_face": "It moves atoms of the slab by up to about 1.1 Å."}, "search": "The learned potential PET-MAD began 18 scans and 40 guesses with the bonds half made, and refined the lowest. DFT tried 2 of its lowest paths, and a lower one may exist. Moves between sites are taken to be faster than the step.", "known_errors": ["Against 15 barriers of small molecules on Ru, Rh, Ir and NiAl, derived from measurements (three are those of functionals that match molecular beams, one of them RPBE), the mean absolute error was 0.41 eV (46% of the mean size) in rev-vdW-DF2, 0.50 (55%) in r²SCAN+rVV10, 0.35 (39%) in optB88-vdW and 0.16 (18%) in RPBE. On average rev-vdW-DF2 put the 7 from the gas 0.56 eV (77%) too low, the 5 splittings on the surface 0.29 eV (31%) too low and the 3 recombinations 0.28 eV (22%) too high. In rev-vdW-DF2, 29 differences between them of over 0.2 eV (0.87 on average) were 58% off, and 86% had the right sign. So rev-vdW-DF2 missed our pass mark (0.2 eV and 25%, with differences under 50% off and 85% right in sign). RPBE met it. Trends between faces are barely tested. No measured case had a halogen, a precursor or a large ligand, or was on Mo or a silicide.", "In all 26 whole reactions that were checked against tabulated enthalpies (of metal halides, carbonyls and RuO₄), all four methods put the way from the gaseous precursor to the film too far uphill, by a mean 1.6 to 1.9 eV a molecule (47% to 57% of the mean size). Their spread doesn't show this error, and how it's shared among the steps is unknown.", "That check is of clean faces. Among spectators only two values were checked, water's binding among O on Ru and CO's barrier to burning among O on Rh (with 0.44 of a layer, against the measured 0.5), and the mean absolute error was 0.18 eV (20% of the mean size) in rev-vdW-DF2, 0.33 (37%) in r²SCAN+rVV10, 0.18 (21%) in optB88-vdW and 0.27 (30%) in RPBE. These are too few for a pass.", "A lower arrangement may exist. A fragment that is no step's reactant has seldom had such a start.", "Of 161 random states and tops on covered faces, a search twice as long from another seed found one lower by over 0.1 eV for 29 (18%), by 1.12 eV at most, and only a higher one for 25. It found one for 1 of the 2 that had none.", "In 14 random cases with no spin in the narrower cells, VASP's r²SCAN+rVV10 gave the saddles' heights over their two ends within 0.008 eV of this program's on average (1.0% of their mean size), and 0.04 eV at worst."], "outcome": "On the lowest proposed path DFT couldn't converge this step's saddle, so the barrier is only an estimate, which may be too high or too low. The top is no stationary point: DFT relaxed it with its reacting coordinates held where PET-MAD's path was highest, and with springs on any other bond within the adsorbate that was about to part. ", "in_rev-vdW-DF2": {"apart": {"Al(CH3)2Cl*": "Al to 7 Ti; C to 1 Ti (×2); Cl to 2 Ti", "Al(CH3)2*": "Al to 6 Ti; C to 1 Ti; C to 2 Ti"}, "at_the_top": {"bonds_to_the_slab_Å": {"Al1–Ti(l)": [2.69, 2.72, 2.76, 2.77, 2.9, 3.05, 3.2], "C2–Ti(l)": [2.27], "C6–Ti(l)": [2.33, 2.43], "Cl10–Ti(l)": [2.53, 2.55]}, "own_bonds_Å": {"Al1–C2": 2.17, "Al1–C6": 2.41, "Al1–Cl10": 2.62}, "bader_charge_e": -1.68, "bader_charges_e": {"Al1": 0.61, "C2": -0.72, "C6": -0.69, "Cl10": -0.8}, "work_function_eV": {"the_layer_alone": 3.64, "with_it": 3.56}, "wavenumbers_cm-1": "43 80 99 146 167 192 209 224 241 249 269 294 346 407 509 538 584 626 1138 1241 1307 1378 1382 1398 2742 2745 2793 2832 2925 3014", "structure_Å": "Al1 0.00 0.00 2.84; C2 -1.48 0.11 4.42; H3 -1.89 1.10 4.73; H4 -0.88 -0.24 5.28; H5 -2.33 -0.62 4.37; C6 0.89 2.04 3.77; H7 0.14 2.84 3.99; H8 1.88 2.54 3.92; H9 0.82 1.36 4.65; Cl10 1.07 -2.05 4.08; Ti(l) 0.02 -2.73 1.86; Ti(l) 2.44 -1.86 1.96; Ti(l) -0.48 2.48 1.82; Ti(l) -2.64 0.75 2.58; Ti(l) -1.45 -0.35 0.50; Ti(l) 1.14 -0.09 0.40; Ti(l) 2.23 1.84 1.88"}}, "notes": ["The clean face's top is no saddle.", "Where a top lies below the reactants or the products, the barrier is only the rise to the higher of those."], "doubts": ["Some of these results are doubtful; see the notes after them."], "notes_on_the_results": {"doubts": ["Al(CH3)2Cl* had the program's warning on its electronic state: changed order, unconfirmed state.", "In rev-vdW-DF2 3 of 5 starts of Al(CH3)2Cl* didn't stay as they were. The lowest of those became Al(CH3)Cl* + CH3*, 0.40 eV below the given state, which may be short-lived.", "On PET-MAD 89 of 112 starts of Al(CH3)2Cl* broke up, so it may split as it lands. Its state is only the lowest that stayed whole.", "Al(CH3)2* moves distant atoms of the slab or the layer by up to 0.96 Å, so its energy may include a change of the face itself.", "Al(CH3)2* had the program's warning on its electronic state: changed order, unconfirmed state.", "The top moves an atom of the slab or the layer by 0.81 Å, so it doesn't simply lie on the face as that was cut.", "The top has a moment in r²SCAN+rVV10 that differs from rev-vdW-DF2's by over 2 μB, so that energy may include the slab's own magnetism.", "The top had the program's warning on its electronic state: changed order, unconfirmed state.", "The layer alone had the program's warning on its electronic state: changed order."]}, "run_times": ["a search for a fragment's layers with the learned potential PET-MAD (114 atoms): 2,484 s on 16 vCPUs (AMD EPYC).", "anneals by molecular dynamics, and relaxations with a learned potential, and not DFT (109 atoms): 107 s on one shared H100.", "relaxations with a learned potential, and not DFT (109 atoms): 1 s on one shared H100.", "rev-vdW-DF2 relaxation of a slab in our DFT code, 3 runs (109 atoms): 111 to 333 s each on 16 vCPUs (AMD EPYC).", "rev-vdW-DF2 single point on a slab in our DFT code, with a search for lower electronic states, 4 runs (109 to 119 atoms): 36 to 718 s each on 16 vCPUs (AMD EPYC, Intel Xeon).", "a search for a fragment's poses with the learned potential PET-MAD (119 atoms): 2,281 s on 16 vCPUs (Intel Xeon).", "a search for a step's saddles with the learned potential PET-MAD (119 atoms): 2,121 s on 16 vCPUs (AMD EPYC).", "rev-vdW-DF2 search for a saddle and its ends in our DFT code, with the learned potential PET-MAD choosing the steps (119 atoms): 3,742 s on 16 vCPUs (Intel Xeon).", "r²SCAN+rVV10 single point on a slab in our DFT code, with a search for lower electronic states, 2 runs (109 to 119 atoms): 441 to 442 s each on 16 vCPUs (Intel Xeon).", "optB88-vdW single point on a slab in our DFT code, with a search for lower electronic states, 2 runs (109 to 119 atoms): 60 to 101 s each on 16 vCPUs (AMD EPYC, Intel Xeon).", "RPBE single point on a slab in our DFT code, with a search for lower electronic states, 2 runs (109 to 119 atoms): 98 to 184 s each on 16 vCPUs (Intel Xeon).", "r²SCAN+rVV10 single point on a slab in our DFT code, with a search for lower electronic states, 2 runs (109 to 119 atoms): 2,015 to 2,523 s each on 32 vCPUs (AMD EPYC).", "rev-vdW-DF2 force constants of an adsorbate by finite differences in our DFT code, 2 runs (119 atoms): 970 to 1,233 s each on 16 vCPUs (Intel Xeon)."]}